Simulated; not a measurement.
{"formula": "CaYRh2Ga", "space_group": "Imm2", "property": "orbital make-up of the electronic states", "method": {"name": "r²SCAN, with Löwdin's projections of the states", "program": "our DFT code", "known_error": "In our tests on 61 crystals, our DFT code and VASP agreed within 0.05 eV on a centre and 1 point on a share nine times in ten, but another choice of orbitals often changes a share by 10 to 60% of itself, and typically moves a centre by 0.1 eV, or by 0.3 for an early metal's d and 0.7 for a metal's p."}, "notes": ["Our DFT code projects the states on free atoms' orbitals, made orthogonal by Löwdin's method, and our own script averages over energy, so counts and shares are approximate.", "A shell's centre is the mean energy of the middle 80% of its filled states, over all its element's atoms, and its marks are the means around their 10% and 90% points. Its count includes its share of the bonds, so a formally empty shell has one too.", "Energies are from the Fermi level, and states are counted down to −12 eV, or −17 for Y 4d, Ga 4s and Ga 4p. A shell may have gaps between its marks, so its centre is a mean and needn't be a level. Weight in a distant band can pull a mark far out, and the centre too.", "Densities of states are of both spins, and are converged to about 5%, except beside narrow peaks and in dips. Those at the Fermi level are averaged over about 0.1 eV, so beside a steep edge they take in its tail.", "The rest of the states lies in shells that aren't named, such as most elements' outer s, or in no orbital, as between the atoms. Most metals' empty p shells aren't projected on, so their neighbours' counts and shares take in part of that weight.", "The empty d shell of Ca is projected on for the shares, and not for the counts.", "The d shells of Ca and Y are wide enough to take in part of the neighbours' states, so their weight in the filled states and at the Fermi level can be too high."], "structure": {"cell": {"a": 4.026, "b": 5.831, "c": 8.553}, "sites": [["Ca", "2a", 0, 0, 0], ["Y", "2a", 0, 0, 0.3978], ["Rh", "4d", 0, 0.2568, 0.7052], ["Ga", "2b", 0, 0.5, 0.2007]], "relaxed_in": "r²SCAN", "starting_structure": "a calculated one from the Open Quantum Materials Database"}, "values": {"filled_shells": {"Y 4d": {"electrons_per_atom": 1.9, "centre_eV": -2.24, "lower_mark_eV": -4.7, "upper_mark_eV": -0.4}, "Rh 4d": {"electrons_per_atom": 8.6, "centre_eV": -2.26, "lower_mark_eV": -3.5, "upper_mark_eV": -1.1}, "Ga 4s": {"electrons_per_atom": 1.3, "centre_eV": -6.83, "lower_mark_eV": -7.7, "upper_mark_eV": -2.2}, "Ga 4p": {"electrons_per_atom": 2.3, "centre_eV": -2.95, "lower_mark_eV": -4.2, "upper_mark_eV": -0.6}}, "states_at_the_fermi_level_per_eV_per_atom": 0.48, "mean_states_per_eV_per_atom_in_ranges_from_the_fermi_level": {"−1.5 to 0 eV": 0.66, "−0.3 to 0 eV": 0.48, "0 to 0.3 eV": 0.42, "0 to 1.5 eV": 0.6}, "shares_at_the_fermi_level_percent": {"Rh 4d": 28, "Y 4d": 25, "Ga 4p": 20, "Ca 3d": 8, "Ga 4s": 2, "the rest": 18}, "states_at_the_fermi_level_per_eV_per_atom_of_its_element": {"Ca 3d": 0.18, "Y 4d": 0.6, "Rh 4d": 0.33, "Ga 4s": 0.037, "Ga 4p": 0.48}}, "ground_state": {"method": "r²SCAN", "program": "our DFT code", "energy_above_hull_meV_per_atom": 16, "magnetic_order": "none"}, "notes_on_the_results": {"notes": ["Within 1.5 eV of the Fermi level the density of states, per eV and atom and averaged over about 0.1 eV, is highest (0.93) at −1.15 eV. Within 1.5 eV of the Fermi level it is lowest (0.35) at +0.45 eV."]}, "run_times": {"this_property": ["Our DFT code, r²SCAN single point with density of states, 2 runs (5 atoms, 11×11×11 k-mesh, 20×20×20 k-mesh for the density of states): 41 to 57 s each on 16 vCPUs (AMD EPYC).", "Of these, the runs added for the analysis of the shells (methods run: r²SCAN) used 11 vCPU-minutes.", "Of these, the runs added for the analysis of the Fermi level (methods run: r²SCAN) used 15 vCPU-minutes.", "A calculation may also rest on runs that weren't added for it."]}}